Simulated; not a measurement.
{"step": "CH3CH(CH3)NCHCHNC(CH3)CH3* → CH3CH(CH3)NCHCHNC(CH2)CH3* + H*", "face": "NiSi(010)", "about": "Part of a network of reactions for the thermal atomic layer deposition of NiSi on itself. The slab was cut from the crystal at rev-vdW-DF2's lattice (a = 5.156, b = 3.364, c = 5.600 Å), and is 6.7 Å thick, with its lowest 40% of atoms held and Ni and Si outermost. In rev-vdW-DF2 its surface energy is 16% above that of the lowest face that was tried, (111), at chemical potentials midway between those of the film's equilibria with its two neighbouring solids. In rev-vdW-DF2's tests of this slab with Cl, CO and an adatom, a finer k-mesh than the energies' moved an energy of adsorption by up to 0.01 eV (0.9%), a wider cell (where the site was the same) by 0.05 eV (3.9%), and more held layers by 0.03 eV (2.3%), where the percentages are of those energies' mean size. Large adsorbates in the wide cell also shift the top atoms sideways, by up to 0.5 Å, which those tests don't cover. ", "method": "Plane-wave PAW DFT in our DFT code. rev-vdW-DF2 made the structures and vibrations, from starts that learned potentials proposed, and r²SCAN+rVV10, optB88-vdW and RPBE are single points on those structures. optB88-vdW is close kin to rev-vdW-DF2, so their agreement shows little, and RPBE has no dispersion, so it binds large fragments too weakly. A star marks what is adsorbed. Each fragment is alone in its cell on a clean face, where a film that grows is crowded and rough. Energies are electronic, with no zero-point energy unless they say so. The slab is Ni60Si60, with its lowest 48 atoms held, in a cell of 1.73 nm² by 25 Å, with a dipole correction. Its k-mesh is 2×2 shifted for structures and 3×3 shifted for energies, which are extrapolated from a Gaussian smearing of 0.2 eV. Each energy had a search for lower electronic states. rev-vdW-DF2's also tested for a magnet, and the other methods have spin only where it found one. Wavenumbers are with the slab held still, so by the reduced mass the stretch of a bond to one of its atoms is too low, by up to about half where that atom is much the lighter. Reactants and products are each at their lowest found, and apart, from runs that aren't among those timed here. Atoms count as bonded within 1.22 times the sum of their covalent radii plus 0.1 Å, and hollows of different stacking aren't told apart.", "search": "The learned potential PET-MAD began 18 scans and 40 guesses with the bonds half made, and refined the lowest, which it also tried at 24 other places. Another learned potential climbed from 32 copies of the lowest tops. DFT tried 4 of the lowest paths, and a lower one may exist. Moves between sites and conformers are taken to be faster than the step. One calculator jumped between all these structures, which is the likely cause of any warning on its trajectory's energy.", "known_errors": ["Against 15 barriers of small molecules on Ru, Rh, Ir and NiAl, derived from measurements (three are those of functionals that match molecular beams, one of them RPBE), the mean absolute error was 0.41 eV (46% of the mean size) in rev-vdW-DF2, 0.50 (55%) in r²SCAN+rVV10, 0.35 (39%) in optB88-vdW and 0.16 (18%) in RPBE. On average rev-vdW-DF2 put the 7 from the gas 0.56 eV (77%) too low, the 5 splittings on the surface 0.29 eV (31%) too low and the 3 recombinations 0.28 eV (22%) too high. In rev-vdW-DF2, 29 differences between them of over 0.2 eV (0.87 on average) were 58% off, and 86% had the right sign. So rev-vdW-DF2 missed our pass mark (0.2 eV and 25%, with differences under 50% off and 85% right in sign). RPBE met it. Trends between faces are barely tested. No measured case had a halogen, a precursor or a large ligand, or was on Mo or a silicide.", "A random 162 steps were searched again on PET-MAD alone, about three times as hard and from another seed. In rev-vdW-DF2 its top was over 0.1 eV lower (about 14% of a typical barrier) in 24, and that much higher in 11. Only 10 of the lower ones were converged saddles that lead to the products, and those were at most 0.5 eV lower.", "As a test of the program alone, VASP made r²SCAN+rVV10 single points on the same structures for 1099 steps of smaller fragments without spin. Its barriers differed from our DFT code's by a mean 0.004 eV (0.6% of their mean size), and by at most 0.03."], "outcome": "The top is a saddle that was converged on DFT's forces, with a negative curvature along its mode. DFT relaxations from its two sides gave the structures before and after it. Those could stop at 0.05 eV/Å, so either may be a shelf and no true minimum.", "top_above_the_reactants_eV": {"rev-vdW-DF2": 0.89, "r²SCAN+rVV10": 0.92, "optB88-vdW": 0.98, "RPBE": 0.99, "range": "0.10 eV, 11% of their mean size (0.09 eV without RPBE)"}, "reaction_energy_eV": {"rev-vdW-DF2": -0.3, "r²SCAN+rVV10": -0.39, "optB88-vdW": -0.29, "RPBE": -0.55, "range": "0.26 eV, 68% of their mean size (0.10 eV without RPBE)", "signs": "agree"}, "rates": {"about": "By transition-state theory, at kT/h over the highest in free energy of the top and the two sides, with no tunnelling, diffusion or count of equivalent paths. Where two fragments meet, a constant is per site, and is to be multiplied by both coverages. The adsorbate's atoms vibrate harmonically on a rigid slab, with imaginary modes and those under 50 cm⁻¹ raised to that, which understates the entropy of what is loosely bound.", "°C": [200, 300, 400], "forward": {"rev-vdW-DF2_zero_point_change_to_the_top_eV": -0.14, "rev-vdW-DF2_prefactor_over_the_top_at_300_°C_per_s": "7.1e+12", "log10_rate_constant_per_s": {"rev-vdW-DF2": [4.8, 6.3, 7.3], "r²SCAN+rVV10": [4.6, 6.1, 7.1], "optB88-vdW": [3.8, 5.5, 6.6], "RPBE": [3.8, 5.4, 6.6], "range": [1.0, 0.9, 0.7], "range_without_RPBE": [1.0, 0.8, 0.7]}}, "backward": {"rev-vdW-DF2_zero_point_change_to_the_top_eV": -0.09, "rev-vdW-DF2_prefactor_over_the_top_at_300_°C_per_s": "8.9e+12", "log10_rate_constant_per_s": {"rev-vdW-DF2": [1.1, 3.2, 4.7], "r²SCAN+rVV10": [-0.1, 2.2, 3.9], "optB88-vdW": [0.3, 2.5, 4.1], "RPBE": [-2.6, 0.2, 2.1], "range": [3.7, 3.0, 2.6], "range_without_RPBE": [1.2, 1.0, 0.8]}}}, "in_rev-vdW-DF2": {"apart": {"CH3CH(CH3)NCHCHNC(CH3)CH3*": "C to 1 Si; N to 1 Si (×2); C to 1 Ni and 1 Si", "CH3CH(CH3)NCHCHNC(CH2)CH3*": "C to 1 Si (×2); N to 1 Si; N to 1 Ni", "H*": "H to 1 Si"}, "along_the_path": {"before": {"eV_against_the_top_on_the_structures_mesh": -0.91, "parting_C6–H8_Å": 1.12, "bonded": "C to 1 Si; N to 1 Si (×2); C to 1 Ni and 1 Si"}, "top": {"eV_against_the_top_on_the_structures_mesh": 0.0, "parting_C6–H8_Å": 1.73, "bonded": "C to 1 Si; C to 1 Ni; H to 1 Ni; N to 1 Si (×2); C to 1 Ni and 1 Si"}, "after": {"eV_against_the_top_on_the_structures_mesh": -0.54, "parting_C6–H8_Å": 2.73, "bonded": "C to 1 Si; C to 1 Ni; H to 2 Ni; N to 1 Si (×2); C to 1 Ni and 1 Si"}}, "at_the_top": {"bonds_to_the_slab_Å": {"C5–Si(s)": [1.98], "C6–Ni(s)": [2.08], "H8–Ni(s)": [1.48], "N10–Si(s)": [1.85], "C13–Ni(s)": [2.15], "C13–Si(s)": [2.36], "N15–Si(s)": [1.73]}, "own_bonds_Å": {"C1–C5": 1.53, "C5–C6": 1.52, "C5–N10": 1.49, "N10–C11": 1.35, "C11–C13": 1.4, "C13–N15": 1.44, "N15–C16": 1.47, "C16–C18": 1.53, "C16–C22": 1.53}, "bader_charge_e": -2.11, "bader_charges_e": {"C1": 0.01, "C5": -0.25, "C6": -0.15, "N10": -1.39, "C11": 0.41, "C13": 0.2, "N15": -1.43, "C16": 0.36, "C18": 0.02, "C22": 0.01}, "work_function_eV": {"clean": 5.02, "with_it": 4.33}, "d_band_centre_of_the_bonded_atoms_when_clean_eV": -1.77, "largest_move_of_a_slab_atom_Å": 0.23, "wavenumbers_cm-1": "861i 40 60 97 123 175 181 205 222 226 244 247 264 274 299 324 335 374 406 442 449 505 541 566 622 694 752 755 843 848 871 896 920 926 964 996 1039 1047 1094 1101 1108 1140 1157 1165 1171 1276 1286 1312 1344 1346 1362 1364 1391 1423 1424 1431 1442 1446 1447 1490 1961 2831 2904 2917 2927 2937 2970 2989 2990 2998 3003 3006 3007 3019 3091", "structure_Å": "C1 0.00 0.00 2.93; H2 0.84 -0.71 2.87; H3 -0.91 -0.60 3.04; H4 0.11 0.61 3.84; C5 -0.15 0.89 1.69; C6 -1.47 1.65 1.80; H7 -1.51 2.11 2.81; H8 -1.39 3.34 1.45; H9 -2.34 0.99 1.74; N10 0.90 1.93 1.57; C11 2.15 1.58 1.96; H12 2.26 0.62 2.47; C13 3.27 2.42 1.93; H14 4.13 2.14 2.56; N15 3.09 3.80 1.59; C16 3.00 4.83 2.64; H17 2.69 5.75 2.11; C18 1.92 4.49 3.66; H19 2.15 3.55 4.18; H20 0.94 4.38 3.17; H21 1.85 5.29 4.41; C22 4.36 5.09 3.29; H23 4.29 5.91 4.02; H24 5.11 5.36 2.54; H25 4.72 4.19 3.82; Si(s) 0.12 -0.18 0.05; Ni(s) -1.81 2.84 0.13; Si(s) 0.50 3.02 0.12; Si(s) 3.70 3.67 -0.02; Ni(s) 3.65 1.35 0.11"}}, "notes": ["Whatever has over nine atoms other than H is in a wider cell than the rest. Each energy is taken against its own cell's clean slab."], "run_times": ["a search for a fragment's poses with the learned potential PET-MAD (145 atoms): 1,385 s on 16 vCPUs (Intel Xeon).", "a search for a step's saddles with the learned potential PET-MAD (145 atoms): 656 s on 16 vCPUs (Intel Xeon).", "rev-vdW-DF2 search for a saddle and its ends in our DFT code, with the learned potential PET-MAD choosing the steps, 2 runs (145 atoms): 651 to 1,484 s each on 16 vCPUs (AMD EPYC).", "rev-vdW-DF2 relaxation of a slab in our DFT code (120 atoms): 128 s on 16 vCPUs (Intel Xeon).", "rev-vdW-DF2 single point on a slab in our DFT code, with a search for lower electronic states, 3 runs (120 to 145 atoms): 95 to 746 s each on 16 vCPUs (AMD EPYC, Intel Xeon).", "r²SCAN+rVV10 single point on a slab in our DFT code, with a search for lower electronic states, 2 runs (120 to 145 atoms): 367 to 472 s each on 16 vCPUs (AMD EPYC, Intel Xeon).", "optB88-vdW single point on a slab in our DFT code, with a search for lower electronic states, 2 runs (120 to 145 atoms): 124 to 294 s each on 16 vCPUs (AMD EPYC, Intel Xeon).", "RPBE single point on a slab in our DFT code, with a search for lower electronic states, 2 runs (120 to 145 atoms): 119 to 172 s each on 16 vCPUs (Intel Xeon).", "searches for saddles and their ends with a learned potential, and not DFT (145 atoms): 26 s on one shared H100.", "rev-vdW-DF2 force constants of an adsorbate by finite differences in our DFT code, 5 runs (145 atoms): 847 to 2,568 s each on 16 vCPUs (AMD EPYC, Intel Xeon)."]}